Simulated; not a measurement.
{"formula": "BaAu5Ga2", "space_group": "Immm", "property": "orbital make-up of the electronic states", "method": {"name": "r²SCAN, with Löwdin's projections of the states", "program": "our DFT code", "known_error": "In our tests on 61 crystals, our DFT code and VASP agreed within 0.05 eV on a centre and 1 point on a share nine times in ten, but another choice of orbitals often changes a share by 10 to 60% of itself, and typically moves a centre by 0.1 eV, or by 0.3 for an early metal's d and 0.7 for a metal's p."}, "notes": ["Our DFT code projects the states on free atoms' orbitals, made orthogonal by Löwdin's method, and our own script averages over energy, so counts and shares are approximate.", "A shell's centre is the mean energy of the middle 80% of its filled states, over all its element's atoms, and its marks are the means around their 10% and 90% points. Its count includes its share of the bonds, so a formally empty shell has one too.", "Energies are from the Fermi level, and states are counted down to −12 eV, or −17 for Ba 5p, Ga 4s and Ga 4p. A shell may have gaps between its marks, so its centre is a mean and needn't be a level. Weight in a distant band can pull a mark far out, and the centre too.", "Densities of states are of both spins, and are converged to about 5%, except beside narrow peaks and in dips. Those at the Fermi level are averaged over about 0.1 eV, so beside a steep edge they take in its tail.", "The rest of the states lies in shells that aren't named, such as most elements' outer s, or in no orbital, as between the atoms. Most metals' empty p shells aren't projected on, so their neighbours' counts and shares take in part of that weight.", "The empty d shell of Ba is projected on for the shares, and not for the counts.", "The d shell of Ba is wide enough to take in part of the neighbours' states, so its weight at the Fermi level can be too high.", "These states are calculated without spin–orbit coupling, which would split Au 5d and Ba 5p."], "caution": "The crystal's structure or ground state is in some doubt; see the notes after the results.", "values": {"filled_shells": {"Ba 5p": {"electrons_per_atom": 6.0, "centre_eV": -13.56, "lower_mark_eV": -13.7, "upper_mark_eV": -12.9}, "Au 5d": {"electrons_per_atom": 9.7, "centre_eV": -4.48, "lower_mark_eV": -5.9, "upper_mark_eV": -3.1}, "Ga 4s": {"electrons_per_atom": 1.4, "centre_eV": -6.6, "lower_mark_eV": -9.0, "upper_mark_eV": -1.5}, "Ga 4p": {"electrons_per_atom": 2.5, "centre_eV": -3.34, "lower_mark_eV": -6.8, "upper_mark_eV": -0.4}}, "states_at_the_fermi_level_per_eV_per_atom": 0.36, "mean_states_per_eV_per_atom_in_ranges_from_the_fermi_level": {"−1.5 to 0 eV": 0.4, "−0.3 to 0 eV": 0.36, "0 to 0.3 eV": 0.37, "0 to 1.5 eV": 0.35}, "shares_at_the_fermi_level_percent": {"Ga 4p": 39, "Ba 5d": 18, "Au 5d": 15, "Ga 4s": 6, "the rest": 23}, "states_at_the_fermi_level_per_eV_per_atom_of_its_element": {"Ba 5d": 0.51, "Au 5d": 0.083, "Ga 4s": 0.093, "Ga 4p": 0.55}}, "structure": {"cell": {"a": 4.45, "b": 7.16, "c": 10.689}, "sites": [["Ba", "2a", 0, 0, 0], ["Au", "2d", 0.5, 0, 0.5], ["Au", "8l", 0, 0.1952, 0.3583], ["Ga", "4j", 0.5, 0, 0.2597]], "relaxed_in": "r²SCAN", "starting_structure": "a calculated one from the Alexandria database"}, "ground_state": {"method": "r²SCAN", "program": "our DFT code", "energy_above_hull_meV_per_atom": 81, "magnetic_order": "none"}, "notes_on_the_results": {"notes": ["Within 1.5 eV of the Fermi level the density of states, per eV and atom and averaged over about 0.1 eV, is highest (0.49) at −1.30 eV. Within 1.5 eV of the Fermi level it is lowest (0.27) at the upper end of that range.", "The remaining notes are on the crystal's structure and ground state.", "The crystal lies 81 meV per atom above another structure of this formula, one built by analogy with a form of BaAu₅Ge₂, in space group Pnma."]}, "run_times": {"this_property": ["Our DFT code, r²SCAN single point with density of states, 2 runs (8 atoms, 9×9×9 k-mesh, 17×17×17 k-mesh for the density of states): 34 to 53 s each on 16 vCPUs (AMD EPYC).", "Of these, the runs added for the analysis of the shells (methods run: r²SCAN) used 14 vCPU-minutes.", "Of these, the runs added for the analysis of the Fermi level (methods run: r²SCAN) used 9.1 vCPU-minutes.", "A calculation may also rest on runs that weren't added for it."]}}